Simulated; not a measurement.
{"fragment": "Co(CH2CHCH2)(CO)2", "formula": "CoC5H5O2", "face": "CoSi₂(110)", "about": "Part of a network of reactions for the thermal atomic layer deposition of CoSi2 on itself. The slab was cut from the crystal at rev-vdW-DF2's lattice (a = 5.349 Å), and is 7.6 Å thick, with its lowest 60% of atoms held and Co and Si outermost. In rev-vdW-DF2 its surface energy is 16% above that of the lowest face that was tried, (111), at chemical potentials midway between those of the film's equilibria with its two neighbouring solids. In rev-vdW-DF2's tests of this slab with Cl, CO and an adatom, a finer k-mesh than the energies' moved an energy of adsorption by up to 0.03 eV (1.8%), a wider cell (where the site was the same) by 0.02 eV (1.3%), and more held layers by 0.03 eV (1.8%), where the percentages are of those energies' mean size.", "method": "Plane-wave PAW DFT. rev-vdW-DF2 made the structures and vibrations, from starts that learned potentials proposed, and r²SCAN+rVV10, optB88-vdW and RPBE are single points on those structures. optB88-vdW is close kin to rev-vdW-DF2, so their agreement shows little, and RPBE has no dispersion, so it binds large fragments too weakly. A star marks what is adsorbed. Each fragment is alone in its cell on a clean face, where a film that grows is crowded and rough. Energies are electronic, with no zero-point energy unless they say so. The slab is Co30Si60, with its lowest 54 atoms held, in a cell of 1.21 nm² by 25 Å, with a dipole correction. Its k-mesh is 2×2 shifted for structures and 3×3 shifted for energies, which are extrapolated from a Gaussian smearing of 0.2 eV. Each energy had a search for lower electronic states. rev-vdW-DF2's also tested for a magnet, and the other methods have spin only where it found one. Free molecules and solids were relaxed in rev-vdW-DF2 too, in cells and meshes of their own, and each method has one cutoff for them and the slab. Atoms count as bonded within 1.22 times the sum of their covalent radii plus 0.1 Å, and hollows of different stacking aren't told apart. Wavenumbers are with the slab held still, so by the reduced mass the stretch of a bond to one of its atoms is too low, by up to about half where that atom is much the lighter.", "search": "The learned potential PET-MAD relaxed 112 starts, which were made by docking it at random sites. It then tried 96 changes to the lowest. Another learned potential relaxed 144 more starts. DFT relaxed 5 of the proposed structures.", "known_errors": ["Against 9 binding energies of H, O and small molecules on Ru, Rh and Ir, derived from measurements, the mean absolute error was 0.33 eV (29% of the mean size) in rev-vdW-DF2, 0.49 (43%) in r²SCAN+rVV10, 0.33 (29%) in optB88-vdW and 0.29 (25%) in RPBE. In rev-vdW-DF2, all of them were too strong. RPBE's error is mostly that of NH₃ and two alkanes, which it binds too weakly or not at all. In rev-vdW-DF2, 7 differences between them of over 0.2 eV (0.61 on average) were 25% off, and 100% had the right sign. So rev-vdW-DF2 missed our pass mark (0.2 eV and 25%, with differences under 50% off and 85% right in sign). Trends between faces are barely tested. No measured case had a halogen, a precursor or a large ligand, or was on Mo or a compound.", "In all 26 whole reactions that were checked against tabulated enthalpies (of metal halides, carbonyls and RuO₄), all four methods put the way from the gaseous precursor to the film too far uphill, by a mean 1.6 to 1.9 eV a molecule (47% to 57% of the mean size). Their spread doesn't show this error, and how it's shared among the steps is unknown.", "A random 75 early fragments were searched again, about three times as hard and from another seed. In rev-vdW-DF2 that found a state over 0.1 eV lower (3% of a mean formation energy) in 6 of them, by at most 0.8 eV. The larger ones among them had had about 50 to 65 starts on PET-MAD, where later ones have 112."], "first_starts_that_became_something_else_on_PET-MAD": {"Co(CH2CHCH2)(CO)* + CO*": 9, "Co(CH2CHCH2)C(CO)* + O*": 1}, "formation_energy_eV": {"reaction": "Co(solid) + 5 CH4(g) + 2 H2O(g) → Co(CH2CHCH2)(CO)2* + 9.5 H2(g)", "rev-vdW-DF2": 4.82, "r²SCAN+rVV10": 5.6, "optB88-vdW": 4.62, "RPBE": 6.5, "range": "1.88 eV, 35% of their mean size (0.98 eV without RPBE)", "signs": "agree"}, "in_rev-vdW-DF2": {"bonded": "Co to 2 Co and 2 Si; C to 1 Si; C to 1 Co", "bonds_to_the_slab_Å": {"Co1–Si(s)": [2.24, 2.31], "Co1–Co(s)": [2.5, 2.68], "C2–Si(s)": [1.95], "C12–Co(s)": [2.0]}, "own_bonds_Å": {"Co1–C5": 2.23, "C2–C5": 1.51, "Co1–C7": 2.08, "C5–C7": 1.41, "Co1–C10": 1.76, "C10–O11": 1.16, "Co1–C12": 1.87, "C12–O13": 1.17}, "bader_charge_e": -0.93, "bader_charges_e": {"Co1": 0.27, "C2": -0.61, "C5": -0.12, "C7": -0.1, "C10": 0.9, "O11": -1.12, "C12": 0.76, "O13": -1.1}, "work_function_eV": {"clean": 5.09, "with_it": 4.97}, "d_band_centre_of_the_bonded_atoms_when_clean_eV": -1.17, "largest_move_of_a_slab_atom_Å": 0.27, "poses_and_their_eV_above_it_on_the_structures_mesh": [["Co to 2 Co and 2 Si; C to 1 Si; C to 1 Co", 0.0], ["Co to 2 Co and 2 Si; C to 1 Si; C to 1 Co", 0.03], ["Co to 2 Co and 2 Si; C to 1 Co and 1 Si; C to 1 Co (×2)", 0.11], ["Co to 2 Co and 2 Si; C to 1 Si; C to 1 Co", 0.3]], "structure_Å": "Co1 0.00 0.00 1.76; C2 -3.15 -0.95 1.85; H3 -3.35 0.13 1.97; H4 -3.86 -1.48 2.52; C5 -1.75 -1.28 2.30; H6 -1.43 -2.32 2.11; C7 -1.15 -0.61 3.38; H8 -0.51 -1.18 4.06; H9 -1.66 0.24 3.83; C10 1.42 -0.34 2.74; O11 2.34 -0.58 3.40; C12 -0.40 1.79 2.11; O13 -0.48 2.57 2.99; Co(s) -0.58 1.80 0.12; Co(s) 0.80 -1.83 -0.03; Si(s) 1.41 0.41 -0.02; Si(s) -1.08 -0.48 -0.15; Si(s) -3.75 -1.43 0.06"}, "run_times": ["a search for a fragment's poses with the learned potential PET-MAD (103 atoms): 1,797 s on 16 vCPUs (AMD EPYC).", "relaxations with a learned potential, and not DFT (103 atoms): 57 s on one shared H100.", "rev-vdW-DF2 relaxation of a slab, 6 runs (90 to 103 atoms): 25 to 585 s each on 16 vCPUs (AMD EPYC, Intel Xeon).", "rev-vdW-DF2 single point on a slab, with a search for lower electronic states, 3 runs (90 to 103 atoms): 59 to 563 s each on 16 vCPUs (AMD EPYC, Intel Xeon).", "r²SCAN+rVV10 single point on a slab, with a search for lower electronic states, 2 runs (90 to 103 atoms): 132 to 299 s each on 16 vCPUs (AMD EPYC, Intel Xeon).", "optB88-vdW single point on a slab, with a search for lower electronic states, 2 runs (90 to 103 atoms): 43 to 154 s each on 16 vCPUs (AMD EPYC, Intel Xeon).", "RPBE single point on a slab, with a search for lower electronic states, 2 runs (90 to 103 atoms): 38 to 45 s each on 16 vCPUs (AMD EPYC).", "rev-vdW-DF2 force constants of an adsorbate by finite differences in the DFT code, 3 runs (103 atoms): 399 to 1,233 s each on 16 vCPUs (AMD EPYC, Intel Xeon)."]}